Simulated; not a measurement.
{"formula": "Ba2AlTe4", "space_group": "P2_1/m", "property": "Seebeck coefficient against doping and temperature", "of": {"carriers": "electrons"}, "method": {"name": "Boltzmann equation at a constant relaxation time, on HSE06's bands with spin–orbit coupling, as our own script fitted them to its levels and r²SCAN's", "program": "The DFT code and BoltzTraP2 26.3.1", "known_error": "In our tests on five undoped semimetals at 300 K, it had the wrong sign in two, and missed the measured coefficients by 8 to 79 μV/K, while it gave another, Fe₂VAl, a false gap of about 1 eV. In later tests with the DFT code on ScAs and WSi₂, whose bands overlap by over 1 eV, it had the right signs, and missed their small coefficients by up to 7 μV/K. Our only test on a doped crystal whose bands overlap by over 0.1 eV in r²SCAN was Cu₃SbSe₄, which is really a semiconductor, and there it missed measured coefficients by up to 370 μV/K. Our checks add no k-points between the lines that a note describes, so a value can occasionally be off by several times what they show, above all where many bands cross near an edge, as in a supercell."}, "notes": ["Each mass is that of one parabolic band with as many electrons and the same conductivity or Seebeck coefficient. Those are of the electrons alone, and count the undoped crystal's own among them. The Seebeck mass is null where no such band was found.", "While one sign of carrier conducts, the coefficient depends on how the relaxation time changes with energy, and not on its length. The second set of values has scattering in proportion to the density of states, which in doped crystals missed measurements by more, nearly always falling short, and sometimes had the wrong sign. Among undoped semimetals it had the measured sign in CoSi, NbP, NbAs, TaAs and ScAs, but on r²SCAN's bands not in Fe₂VAl.", "Doping only moves the Fermi level in the static crystal's bands, which is crude at 10²¹ per cm³. Phonon drag and polarons are left out, and whether the crystal can be so doped or so heated isn't calculated."], "caution": "Some of these results are doubtful; see the notes after them.", "structure": {"cell": {"a": 8.034, "b": 6.759, "c": 9.853, "beta": 107.74}, "sites": [["Ba", "2e", 0.219, 0.25, 0.4274], ["Ba", "2e", 0.2627, 0.25, 0.9439], ["Al", "2e", 0.7522, 0.25, 0.8092], ["Te", "2e", 0.8994, 0.25, 0.0804], ["Te", "2e", 0.9233, 0.25, 0.6253], ["Te", "4f", 0.4914, 0.5085, 0.7346]], "relaxed_in": "r²SCAN+rVV10", "starting_structure": "a calculated one from the Alexandria database"}, "values": {"net_doping_per_cm3": [1e+18, 1e+19, 1e+20, 1e+21], "seebeck_coefficient_microvolt_per_K": {"300 K": [null, null, null, null], "600 K": [0, 0, 0, 4], "900 K": [1, 1, 1, 6]}, "seebeck_coefficient_with_scattering_by_density_of_states_microvolt_per_K": {"300 K": [0, 0, 0, 4], "600 K": [0, 0, 1, 7], "900 K": [-1, -1, 0, 11]}, "seebeck_coefficient_by_axis_microvolt_per_K": {"best conducting": {"300 K": [null, null, null, null], "600 K": [0, 0, 0, 4], "900 K": [1, 1, 1, 6]}, "second": {"300 K": [null, null, null, null], "600 K": [null, null, null, null], "900 K": [null, null, null, null]}, "third": {"300 K": [null, null, null, null], "600 K": [null, null, null, null], "900 K": [null, null, null, null]}}, "conductivity_over_relaxation_time_1e18_per_ohm_m_s": {"300 K": [200, 200, 200, 190], "600 K": [200, 200, 200, 190], "900 K": [200, 200, 200, 190]}, "conductivity_over_relaxation_time_by_axis_1e18_per_ohm_m_s": {"best conducting": {"300 K": [590, 590, 590, 560], "600 K": [590, 590, 590, 560], "900 K": [590, 590, 590, 560]}, "second": {"300 K": [null, null, null, null], "600 K": [null, null, null, null], "900 K": [null, null, null, null]}, "third": {"300 K": [null, null, null, null], "600 K": [null, null, null, null], "900 K": [null, null, null, null]}}, "undoped_seebeck_coefficient_microvolt_per_K": {"300 K": null, "600 K": 0, "900 K": 1}, "undoped_seebeck_coefficient_with_scattering_by_density_of_states_microvolt_per_K": {"300 K": 0, "600 K": 0, "900 K": -2}, "undoped_seebeck_coefficient_by_axis_microvolt_per_K": {"best conducting": {"300 K": null, "600 K": 0, "900 K": 1}, "second": {"300 K": null, "600 K": null, "900 K": null}, "third": {"300 K": null, "600 K": null, "900 K": null}}, "undoped_conductivity_over_relaxation_time_1e18_per_ohm_m_s": {"300 K": 200, "600 K": 200, "900 K": 200}, "undoped_conductivity_over_relaxation_time_by_axis_1e18_per_ohm_m_s": {"best conducting": {"300 K": 590, "600 K": 590, "900 K": 590}, "second": {"300 K": null, "600 K": null, "900 K": null}, "third": {"300 K": null, "600 K": null, "900 K": null}}, "undoped_carriers_of_each_sign_per_cm3": {"300 K": 1.8e+21, "600 K": 1.8e+21, "900 K": 1.8e+21}, "fermi_level_above_the_conduction_band_bottom_eV": {"300 K": [1.31, 1.31, 1.36, 1.86], "600 K": [1.31, 1.31, 1.36, 1.86], "900 K": [1.31, 1.31, 1.36, 1.86]}, "conductivity_mass_in_electron_masses": {"300 K": [0.53, 0.53, null, 0.69], "600 K": [0.53, 0.53, 0.54, 0.7], "900 K": [0.53, 0.53, 0.54, 0.7]}, "seebeck_mass_in_electron_masses": {"300 K": [null, null, null, null], "600 K": [null, null, null, null], "900 K": [null, null, null, null]}, "overlap_of_these_bands_eV": 2.79}, "ground_state": {"method": "r²SCAN+rVV10", "program": "dft", "energy_above_hull_meV_per_atom": 17, "magnetic_order": "none"}, "notes_on_the_results": {"notes": ["The bands are r²SCAN's, corrected by a fit to HSE06's own levels at 47 k-points. Near the edges the fit misses a point that is left out of it by about 12 meV, on average.", "The bands have an overlap of 2.79 eV, against an overlap of 2.42 eV in r²SCAN with spin–orbit coupling. A narrow gap or an overlap can change much with the method, and these results with it. HSE06 was made self-consistent on a thin k-mesh, which can widen a narrow gap by about 0.05 eV.", "Within 0.3 eV of their bottom, the conduction bands have minima at the zone-boundary point k = (0.5, 0.5, −0.5) (one valley). Here k is in the reciprocal axes of the conventional cell. Valleys with a barrier of under 15 meV between them count as one. Where two bands cross, the interpolation can make the crossing look like a valley.", "The sums count the calculated bands' states within 1.2 eV of the band edges, with BoltzTraP2's limit on the Fermi function's argument (fd._FD_XMAX) set to 60. For the second set, our script finds the mean squared velocity at each energy in bins of 0.005 meV, on up to eight randomly shifted k-meshes.", "BoltzTraP2 interpolated the bands from 2,424 k-points that symmetry leaves distinct, and misses further points in and around the overlap by about 1 meV. The crystal's lattice planes lie up to 9.4 Å apart, so each k-point near a band edge was put on a line of 16 across the zone, at right angles to those planes. As a check, the sums were repeated with lines of half as many, and with a Fourier series that is smoother from one line to the next, and on a coarser mesh of the interpolated bands, each time with other random shifts. That changes the given tables of Seebeck coefficients and conductivities by 3% or less, with a coefficient's size taken as at least 86 μV/K and at most 500. Any that it changes by over 5%, or doesn't give, is null, as is an axis's coefficient wherever its conductivity is. So is any mass or power factor that rests on one, or itself changes by over 10%, or whose best doping isn't settled. The values along an axis are null wherever it conducts under 2% as well as the best, since the fit's errors of a few meV can exceed the bands' own dispersion along it.", "If the real crystal has a gap, even HSE06 may leave it too narrow or closed, since the structure was relaxed without one, which can move the bonds that set it.", "The undoped crystal's own electrons and holes change the coefficient by 10 μV/K or more up to 10²¹ per cm³ at 300 K, up to 10²¹ at 600 K and up to 10²¹ at 900 K, and the second set's often at heavier doping and lower temperature too. Those values, of which some even have their sign reversed, hang on the overlap, and on giving electrons and holes the same relaxation time.", "The undoped values hang on the overlap, and the coefficient above all on the assumption that electrons and holes have the same relaxation time. At 900 K the two sets disagree even in its sign, so the bands alone don't settle it.", "The values without an axis are for grains of all orientations side by side. In so low a symmetry the axes are the conductivity's principal ones, which are found anew at each doping and temperature. It can conduct under 5% as well along the second and along the third as it does at best, so the coefficient there is of little use, and a few carriers of the other sign can set it.", "No doping that was calculated gives the coefficient the carriers' own sign, so they have no power factor."]}, "run_times": {"this_property": ["r²SCAN single point (14 atoms, 24 k-points): 13 s on 4 vCPUs (AMD EPYC).", "r²SCAN single point (14 atoms, 180 k-points): 20 s on 16 vCPUs (AMD EPYC).", "r²SCAN single point with band energies (14 atoms, 100 k-points, bands at 162 k-points): 25 s on 16 vCPUs (AMD EPYC).", "r²SCAN+SOC single point with band energies, 16 runs (14 atoms, 96 k-points): from 28 s (bands at 5 k-points) to 2.5 min (bands at 65 k-points) on 16 vCPUs, summing to 23 min.", "Gaussian-process model of a hybrid's correction to the bands, 4 runs: 1 s each on 4 vCPUs (AMD EPYC), summing to 4 s.", "HSE06+SOC single point with band energies, 4 runs (14 atoms, 8 k-points, light settings): from 3.0 min to 3.7 min (both of those: bands at 12 k-points) on 32 vCPUs (Intel Xeon), summing to 14 min.", "r²SCAN+SOC single point with band energies, 20 runs (14 atoms, 96 k-points): from 1.8 min (bands at 86 k-points) to 9.4 min (bands at 85 k-points) on 16 vCPUs (Intel Xeon), summing to 1.7 h.", "BoltzTraP2, band interpolation and Boltzmann transport, 4 runs (14 atoms, 19 bands): from 47 s to 1.9 min (both of those: 2,424 irreducible k-points) on 4 vCPUs (AMD EPYC), summing to 4.6 min.", "BoltzTraP2, band interpolation and search for valleys (14 atoms, 19 bands, 718 irreducible k-points): 17 s on 4 vCPUs (AMD EPYC).", "Together these used 41 vCPU-hours."]}}